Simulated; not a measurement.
{"material": "amorphous Zr₀.₆Hf₀.₄O₂ on GaN", "family": "amorphous insulators on GaN and silicon carbide", "design": {"channel": "GaN", "host": "Zr", "guest": "Hf", "share": 0.4, "nitrogen": 0}, "what": "one periodic stack of amorphous Zr₀.₆Hf₀.₄O₂ and GaN(0001), with two interfaces", "formula": "Ga120Hf14Zr21H18N120O79", "method": "Quenched from the melt with the learned potential PET-MAD, and partly relaxed in r²SCAN with the channel's inner planes held. The barriers use this stack's line-up, HSE06 edges for the channel, and dielectric-dependent PBE0 edges for the vibrating glass. The channel is two mirrored halves, whose backs are capped with hydrogen and face each other across a gap.", "check_against_measurements": {"summary": "Barriers for holes were compared with 18 photoemission values from three groups, mostly of simple oxides on GaN. A change of insulator within one group's values was 0.63 eV off, against 1.03 eV for predicting no change, but among the metal oxides alone it was hardly better than predicting no change. Barriers for electrons failed the same check (1.6 eV off, no better than no change), and oxynitrides, the interface's own dipole and the other properties are unchecked.", "properties": {"barrier for holes": {"bar": "missed, with an error in a change of 0.63 eV, where 0.5 was allowed and predicting no change gives 1.03", "least_change_taken_as_resolved": "0.65 eV"}}, "failed": {"barrier for electrons": "an error in a change of 1.63 eV, against a bar of 0.50 and 1.60 for predicting no change"}}, "known_limit": "Against 12 measured cases on GaN and SiC, ten of this method's conduction edges were within about 0.8 eV, as often high as low. MgO's was about 3 eV too low, and that of an oxide of Al and Ti 1.5 eV too high. So a change in the barrier for electrons between insulators was no better than predicting none.", "caveats": ["By our own rule, a cell is partly crystallised if its cations' strongest Bragg peak is over half a perfect crystal's. Glassy ones have 0.15 to 0.4 of it, and some lie between.", "The hybrid's gaps of these glasses can miss those of real films by about 2 eV either way. Silica's is 9.9 eV against a measured 8.9 (Afanas'ev and Stesmans, 2000), and MgO's barriers on GaN are 2.3 eV for holes and 0.1 for electrons, against a measured 1.2 and 2.8 (Supardan and colleagues, 2019)."], "against_photoemission": "This very pair wasn't compared. In the check's ZrO₂ on GaN, the insulator's conduction edge over the channel's valence edge is 0.32 eV below one group's measured value, and the barrier for holes is 0.75 eV above one group's measured value. This design may miss by another amount.", "quench_ps": 13.8, "partly_crystallised": false, "strongest_bragg_peak_of_the_cations": 0.339, "barriers_ev": {"electrons": 1.451, "holes": 1.027}, "r2scan_gap_at_one_k_point_ev": 2.283, "largest_force_left_ev_angstrom": 0.101, "structure_from_learned_potential": {"lattice_angstrom": [[9.567, 5.524, 0.0], [-9.567, 5.524, 0.0], [0.0, 0.0, 44.244]], "sites_fractional": [["Ga", 0.999, 0.506, 0.6358], ["Ga", 0.1638, 0.8375, 0.6343], ["Ga", 0.0008, 0.0062, 0.6323], ["Ga", 0.1654, 0.3388, 0.6327], ["Ga", 0.3328, 0.6731, 0.6341], ["Ga", 0.335, 0.1733, 0.633], ["Ga", 0.5009, 0.5066, 0.633], ["Ga", 0.6676, 0.8385, 0.6316], ["Ga", 0.5033, 0.0055, 0.634], ["Ga", 0.6681, 0.339, 0.6336], ["Ga", 0.8328, 0.671, 0.6346], ["Ga", 0.8357, 0.1738, 0.6335], ["N", 0.1638, 0.6704, 0.6196], ["N", 0.3339, 0.0041, 0.6207], ["N", 0.1693, 0.1733, 0.619], ["N", 0.3332, 0.5059, 0.6195], ["N", 0.4998, 0.8387, 0.6191], ["N", 0.5025, 0.34, 0.6192], ["N", 0.6678, 0.6707, 0.6192], ["N", 0.834, 0.0067, 0.6187], ["N", 0.6686, 0.1729, 0.6193], ["N", 0.8335, 0.5048, 0.6201], ["N", 0.998, 0.8362, 0.6189], ["N", 0.0003, 0.341, 0.6197], ["Ga", 0.1658, 0.6667, 0.5758], ["Ga", 0.3332, 1.0, 0.5758], ["Ga", 0.1671, 0.1675, 0.575], ["Ga", 0.3334, 0.501, 0.5754], ["Ga", 0.4994, 0.8338, 0.5753], ["Ga", 0.5008, 0.3343, 0.5752], ["Ga", 0.6673, 0.6669, 0.5752], ["Ga", 0.8337, 0.0012, 0.575], ["Ga", 0.6671, 0.1675, 0.5753], ["Ga", 0.8339, 0.5008, 0.5758], ["Ga", 0.9997, 0.8331, 0.5753], ["Ga", 0.9999, 0.3347, 0.5755], ["N", 0.0, 0.5, 0.561], ["N", 0.1667, 0.8333, 0.561], ["N", 0.0, 0.0, 0.561], ["N", 0.1667, 0.3333, 0.561], ["N", 0.3333, 0.6667, 0.561], ["N", 0.3333, 0.1667, 0.561], ["N", 0.5, 0.5, 0.561], ["N", 0.6667, 0.8333, 0.561], ["N", 0.5, 0.0, 0.561], ["N", 0.6667, 0.3333, 0.561], ["N", 0.8333, 0.6667, 0.561], ["N", 0.8333, 0.1667, 0.561], ["Ga", 0.0, 0.5, 0.5168], ["Ga", 0.1667, 0.8333, 0.5168], ["Ga", 0.0, 0.0, 0.5168], ["Ga", 0.1667, 0.3333, 0.5168], ["Ga", 0.3333, 0.6667, 0.5168], ["Ga", 0.3333, 0.1667, 0.5168], ["Ga", 0.5, 0.5, 0.5168], ["Ga", 0.6667, 0.8333, 0.5168], ["Ga", 0.5, 0.0, 0.5168], ["Ga", 0.6667, 0.3333, 0.5168], ["Ga", 0.8333, 0.6667, 0.5168], ["Ga", 0.8333, 0.1667, 0.5168], ["N", 0.1667, 0.6667, 0.5023], ["N", 0.3333, 1.0, 0.5023], ["N", 0.1667, 0.1667, 0.5023], ["N", 0.3333, 0.5, 0.5023], ["N", 0.5, 0.8333, 0.5023], ["N", 0.5, 0.3333, 0.5023], ["N", 0.6667, 0.6667, 0.5023], ["N", 0.8333, 1.0, 0.5023], ["N", 0.6667, 0.1667, 0.5023], ["N", 0.8333, 0.5, 0.5023], ["N", 0.0, 0.8333, 0.5023], ["N", 1.0, 0.3333, 0.5023], ["Ga", 0.1667, 0.6667, 0.4581], ["Ga", 0.3333, 1.0, 0.4581], ["Ga", 0.1667, 0.1667, 0.4581], ["Ga", 0.3333, 0.5, 0.4581], ["Ga", 0.5, 0.8333, 0.4581], ["Ga", 0.5, 0.3333, 0.4581], ["Ga", 0.6667, 0.6667, 0.4581], ["Ga", 0.8333, 1.0, 0.4581], ["Ga", 0.6667, 0.1667, 0.4581], ["Ga", 0.8333, 0.5, 0.4581], ["Ga", 0.0, 0.8333, 0.4581], ["Ga", 1.0, 0.3333, 0.4581], ["N", 0.0, 0.5, 0.4436], ["N", 0.1667, 0.8333, 0.4436], ["N", 0.0, 0.0, 0.4436], ["N", 0.1667, 0.3333, 0.4436], ["N", 0.3333, 0.6667, 0.4436], ["N", 0.3333, 0.1667, 0.4436], ["N", 0.5, 0.5, 0.4436], ["N", 0.6667, 0.8333, 0.4436], ["N", 0.5, 0.0, 0.4436], ["N", 0.6667, 0.3333, 0.4436], ["N", 0.8333, 0.6667, 0.4436], ["N", 0.8333, 0.1667, 0.4436], ["Ga", 0.0, 0.5, 0.3994], ["Ga", 0.1667, 0.8333, 0.3994], ["Ga", 0.0, 0.0, 0.3994], ["Ga", 0.1667, 0.3333, 0.3994], ["Ga", 0.3333, 0.6667, 0.3994], ["Ga", 0.3333, 0.1667, 0.3994], ["Ga", 0.5, 0.5, 0.3994], ["Ga", 0.6667, 0.8333, 0.3994], ["Ga", 0.5, 0.0, 0.3994], ["Ga", 0.6667, 0.3333, 0.3994], ["Ga", 0.8333, 0.6667, 0.3994], ["Ga", 0.8333, 0.1667, 0.3994], ["N", 0.1667, 0.6667, 0.3849], ["N", 0.3333, 1.0, 0.3849], ["N", 0.1667, 0.1667, 0.3849], ["N", 0.3333, 0.5, 0.3849], ["N", 0.5, 0.8333, 0.3849], ["N", 0.5, 0.3333, 0.3849], ["N", 0.6667, 0.6667, 0.3849], ["N", 0.8333, 1.0, 0.3849], ["N", 0.6667, 0.1667, 0.3849], ["N", 0.8333, 0.5, 0.3849], ["N", 0.0, 0.8333, 0.3849], ["N", 1.0, 0.3333, 0.3849], ["H", 0.3333, 1.0, 0.3618], ["H", 0.1667, 0.1667, 0.3618], ["H", 0.3333, 0.5, 0.3618], ["H", 0.5, 0.8333, 0.3618], ["H", 0.6667, 0.6667, 0.3618], ["H", 0.6667, 0.1667, 0.3618], ["H", 0.8333, 0.5, 0.3618], ["H", 0.0, 0.8333, 0.3618], ["H", 1.0, 0.3333, 0.3618], ["Ga", 0.0045, 0.4926, 0.9995], ["Ga", 0.1721, 0.8261, 0.0005], ["Ga", 0.0034, 0.9915, 0.9972], ["Ga", 0.1724, 0.3298, 0.9986], ["Ga", 0.339, 0.6622, 0.9982], ["Ga", 0.3375, 0.1643, 0.001], ["Ga", 0.5034, 0.4956, 0.0003], ["Ga", 0.6709, 0.8319, 0.0007], ["Ga", 0.5056, 0.9964, 0.0024], ["Ga", 0.6732, 0.3307, 0.0006], ["Ga", 0.8422, 0.6619, 0.0011], ["Ga", 0.8411, 0.1654, 0.9999], ["N", 0.1718, 0.6607, 0.0143], ["N", 0.3368, 0.9969, 0.0145], ["N", 0.1678, 0.1606, 0.0133], ["N", 0.3366, 0.4959, 0.014], ["N", 0.5023, 0.8276, 0.015], ["N", 0.5043, 0.3304, 0.0147], ["N", 0.6722, 0.664, 0.0135], ["N", 0.8392, 0.9967, 0.0136], ["N", 0.6735, 0.164, 0.0149], ["N", 0.8406, 0.4953, 0.0155], ["N", 0.0074, 0.8305, 0.0147], ["N", 0.0063, 0.3281, 0.0145], ["Ga", 0.1673, 0.6656, 0.0583], ["Ga", 0.3332, 0.9994, 0.0589], ["Ga", 0.166, 0.1656, 0.0579], ["Ga", 0.3331, 0.4995, 0.0582], ["Ga", 0.4997, 0.8317, 0.0589], ["Ga", 0.5008, 0.3332, 0.0588], ["Ga", 0.6675, 0.6663, 0.0583], ["Ga", 0.8347, 0.9999, 0.0581], ["Ga", 0.6682, 0.1668, 0.0588], ["Ga", 0.8349, 0.4996, 0.059], ["Ga", 0.0013, 0.8337, 0.0585], ["Ga", 0.001, 0.3329, 0.0584], ["N", 0.0, 0.5, 0.0732], ["N", 0.1667, 0.8333, 0.0732], ["N", 0.0, 0.0, 0.0732], ["N", 0.1667, 0.3333, 0.0732], ["N", 0.3333, 0.6667, 0.0732], ["N", 0.3333, 0.1667, 0.0732], ["N", 0.5, 0.5, 0.0732], ["N", 0.6667, 0.8333, 0.0732], ["N", 0.5, 0.0, 0.0732], ["N", 0.6667, 0.3333, 0.0732], ["N", 0.8333, 0.6667, 0.0732], ["N", 0.8333, 0.1667, 0.0732], ["Ga", 0.0, 0.5, 0.1174], ["Ga", 0.1667, 0.8333, 0.1174], ["Ga", 0.0, 0.0, 0.1174], ["Ga", 0.1667, 0.3333, 0.1174], ["Ga", 0.3333, 0.6667, 0.1174], ["Ga", 0.3333, 0.1667, 0.1174], ["Ga", 0.5, 0.5, 0.1174], ["Ga", 0.6667, 0.8333, 0.1174], ["Ga", 0.5, 0.0, 0.1174], ["Ga", 0.6667, 0.3333, 0.1174], ["Ga", 0.8333, 0.6667, 0.1174], ["Ga", 0.8333, 0.1667, 0.1174], ["N", 0.1667, 0.6667, 0.1319], ["N", 0.3333, 1.0, 0.1319], ["N", 0.1667, 0.1667, 0.1319], ["N", 0.3333, 0.5, 0.1319], ["N", 0.5, 0.8333, 0.1319], ["N", 0.5, 0.3333, 0.1319], ["N", 0.6667, 0.6667, 0.1319], ["N", 0.8333, 1.0, 0.1319], ["N", 0.6667, 0.1667, 0.1319], ["N", 0.8333, 0.5, 0.1319], ["N", 0.0, 0.8333, 0.1319], ["N", 1.0, 0.3333, 0.1319], ["Ga", 0.1667, 0.6667, 0.1761], ["Ga", 0.3333, 1.0, 0.1761], ["Ga", 0.1667, 0.1667, 0.1761], ["Ga", 0.3333, 0.5, 0.1761], ["Ga", 0.5, 0.8333, 0.1761], ["Ga", 0.5, 0.3333, 0.1761], ["Ga", 0.6667, 0.6667, 0.1761], ["Ga", 0.8333, 1.0, 0.1761], ["Ga", 0.6667, 0.1667, 0.1761], ["Ga", 0.8333, 0.5, 0.1761], ["Ga", 0.0, 0.8333, 0.1761], ["Ga", 1.0, 0.3333, 0.1761], ["N", 0.0, 0.5, 0.1906], ["N", 0.1667, 0.8333, 0.1906], ["N", 0.0, 0.0, 0.1906], ["N", 0.1667, 0.3333, 0.1906], ["N", 0.3333, 0.6667, 0.1906], ["N", 0.3333, 0.1667, 0.1906], ["N", 0.5, 0.5, 0.1906], ["N", 0.6667, 0.8333, 0.1906], ["N", 0.5, 0.0, 0.1906], ["N", 0.6667, 0.3333, 0.1906], ["N", 0.8333, 0.6667, 0.1906], ["N", 0.8333, 0.1667, 0.1906], ["Ga", 0.0, 0.5, 0.2348], ["Ga", 0.1667, 0.8333, 0.2348], ["Ga", 0.0, 0.0, 0.2348], ["Ga", 0.1667, 0.3333, 0.2348], ["Ga", 0.3333, 0.6667, 0.2348], ["Ga", 0.3333, 0.1667, 0.2348], ["Ga", 0.5, 0.5, 0.2348], ["Ga", 0.6667, 0.8333, 0.2348], ["Ga", 0.5, 0.0, 0.2348], ["Ga", 0.6667, 0.3333, 0.2348], ["Ga", 0.8333, 0.6667, 0.2348], ["Ga", 0.8333, 0.1667, 0.2348], ["N", 0.1667, 0.6667, 0.2493], ["N", 0.3333, 1.0, 0.2493], ["N", 0.1667, 0.1667, 0.2493], ["N", 0.3333, 0.5, 0.2493], ["N", 0.5, 0.8333, 0.2493], ["N", 0.5, 0.3333, 0.2493], ["N", 0.6667, 0.6667, 0.2493], ["N", 0.8333, 1.0, 0.2493], ["N", 0.6667, 0.1667, 0.2493], ["N", 0.8333, 0.5, 0.2493], ["N", 0.0, 0.8333, 0.2493], ["N", 1.0, 0.3333, 0.2493], ["H", 0.3333, 1.0, 0.2723], ["H", 0.1667, 0.1667, 0.2723], ["H", 0.3333, 0.5, 0.2723], ["H", 0.5, 0.8333, 0.2723], ["H", 0.6667, 0.6667, 0.2723], ["H", 0.6667, 0.1667, 0.2723], ["H", 0.8333, 0.5, 0.2723], ["H", 0.0, 0.8333, 0.2723], ["H", 1.0, 0.3333, 0.2723], ["O", 0.7638, 0.771, 0.8325], ["O", 0.865, 0.5778, 0.8453], ["O", 0.5377, 0.0403, 0.6755], ["O", 0.3859, 0.7341, 0.8391], ["O", 0.5486, 0.0791, 0.7863], ["Hf", 0.4778, 0.8958, 0.7616], ["O", 0.3614, 0.1504, 0.8994], ["O", 0.5592, 0.3528, 0.8453], ["O", 0.531, 0.0434, 0.9067], ["O", 0.211, 0.3759, 0.8417], ["O", 0.9078, 0.8043, 0.7779], ["O", 0.2002, 0.0074, 0.7876], ["O", 0.6091, 0.8476, 0.9008], ["O", 0.1316, 0.4728, 0.7924], ["O", 0.3632, 0.2067, 0.6748], ["O", 0.0326, 0.1282, 0.7819], ["Zr", 0.1705, 0.0277, 0.8735], ["Zr", 0.5465, 0.4245, 0.7604], ["Zr", 0.6791, 0.012, 0.9338], ["O", 0.1526, 0.516, 0.7246], ["O", 0.5988, 0.5706, 0.7946], ["O", 0.8649, 0.1059, 0.7296], ["O", 0.5127, 0.0021, 0.9606], ["Zr", 0.8626, 0.9574, 0.7639], ["O", 0.9581, 0.8963, 0.8868], ["Zr", 0.1142, 0.8273, 0.7645], ["O", 0.3211, 0.728, 0.8968], ["O", 0.1602, 0.2099, 0.9038], ["Hf", 0.4809, 0.8924, 0.8718], ["O", 0.1331, 0.5838, 0.8513], ["Hf", 0.0284, 0.2599, 0.9251], ["O", 0.4364, 0.5171, 0.731], ["O", 0.9886, 0.5109, 0.6784], ["O", 0.2253, 0.9191, 0.8472], ["O", 0.9707, 0.6166, 0.911], ["O", 0.9656, 0.0857, 0.8427], ["O", 0.3916, 0.6872, 0.7805], ["Hf", 0.9819, 0.8569, 0.6997], ["O", 0.8715, 0.6509, 0.9607], ["O", 0.3174, 0.6925, 0.6743], ["O", 0.0955, 0.9794, 0.7353], ["Zr", 0.613, 0.6839, 0.7071], ["O", 0.6333, 0.3276, 0.7327], ["Hf", 0.7499, 0.4882, 0.9296], ["Zr", 0.2183, 0.1685, 0.764], ["O", 0.7348, 0.6758, 0.9179], ["O", 0.8685, 0.3622, 0.7297], ["O", 0.4675, 0.5654, 0.8465], ["O", 0.3854, 0.505, 0.9056], ["Zr", 0.0075, 0.2658, 0.8197], ["O", 0.3811, 0.2464, 0.7301], ["O", 0.1669, 0.2943, 0.7316], ["Zr", 0.3544, 0.0094, 0.9349], ["Zr", 0.5753, 0.7376, 0.8177], ["Zr", 0.2665, 0.5021, 0.7586], ["O", 0.1388, 0.8283, 0.676], ["O", 0.6549, 0.8409, 0.9583], ["Zr", 0.565, 0.2482, 0.8797], ["O", 0.3469, 0.6598, 0.956], ["O", 0.9933, 0.9529, 0.9564], ["O", 0.3096, 0.8616, 0.792], ["Hf", 0.3501, 0.3166, 0.9272], ["O", 0.7632, 0.3568, 0.8969], ["O", 0.1985, 0.8172, 0.9581], ["O", 0.1607, 0.3364, 0.6749], ["O", 0.733, 0.4387, 0.7831], ["O", 0.4898, 0.5161, 0.6751], ["O", 0.6916, 0.5702, 0.7284], ["O", 0.3475, 0.1641, 0.9581], ["O", 0.9061, 0.3176, 0.8476], ["Zr", 0.5135, 0.1849, 0.7013], ["O", 0.4348, 0.2466, 0.7893], ["Hf", 0.2881, 0.5449, 0.8699], ["O", 0.5493, 0.8187, 0.7253], ["O", 0.2867, 0.1719, 0.8398], ["Hf", 0.9691, 0.8079, 0.9277], ["Hf", 0.2048, 0.6644, 0.8112], ["O", 0.8258, 0.6686, 0.6771], ["Zr", 0.376, 0.0585, 0.8156], ["O", 0.039, 0.4779, 0.959], ["Hf", 0.8158, 0.4986, 0.7085], ["Zr", 0.8214, 0.9459, 0.8672], ["Zr", 0.6918, 0.004, 0.7014], ["Hf", 0.7213, 0.2544, 0.7679], ["O", 0.0067, 0.0034, 0.6729], ["O", 0.8514, 0.0942, 0.9025], ["O", 0.1022, 0.4452, 0.9022], ["Zr", 0.1736, 0.6355, 0.9335], ["O", 0.6628, 0.8392, 0.6731], ["O", 0.2838, 0.8276, 0.7357], ["O", 0.5934, 0.0779, 0.7312], ["O", 0.5524, 0.3865, 0.9109], ["O", 0.853, 0.1619, 0.9573], ["O", 0.6416, 0.915, 0.8448], ["Hf", 0.1768, 0.6884, 0.7011], ["Zr", 0.9398, 0.4877, 0.8708], ["O", 0.1841, 0.3124, 0.9564], ["O", 0.6689, 0.3455, 0.6765], ["Zr", 0.5533, 0.6631, 0.9298], ["O", 0.5045, 0.0709, 0.8508], ["O", 0.8605, 0.2304, 0.7878], ["Zr", 0.9961, 0.3023, 0.7092], ["O", 0.694, 0.3475, 0.9602], ["O", 0.033, 0.6705, 0.7948], ["O", 0.8086, 0.8478, 0.7221], ["O", 0.1732, 0.9075, 0.9099], ["O", 0.3209, 0.3771, 0.7823], ["Hf", 0.3261, 0.3516, 0.6984], ["O", 0.4955, 0.4938, 0.9581], ["Zr", 0.4014, 0.3732, 0.827], ["O", 0.8448, 0.1785, 0.6756], ["O", 0.9952, 0.6863, 0.7253], ["O", 0.6667, 0.8877, 0.7803], ["Hf", 0.8159, 0.6324, 0.8074]]}, "structure_after_r2scan": {"lattice_angstrom": [[9.567, 5.524, 0.0], [-9.567, 5.524, 0.0], [0.0, 0.0, 44.244]], "sites_fractional": [["Ga", 0.9957, 0.5044, 0.6362], ["Ga", 0.1604, 0.8358, 0.6346], ["Ga", 0.998, 0.0049, 0.6327], ["Ga", 0.1623, 0.3377, 0.633], ["Ga", 0.3295, 0.6719, 0.6345], ["Ga", 0.3321, 0.1723, 0.6332], ["Ga", 0.4975, 0.5049, 0.6333], ["Ga", 0.6645, 0.8367, 0.632], ["Ga", 0.5002, 0.0044, 0.6341], ["Ga", 0.6654, 0.3376, 0.634], ["Ga", 0.8296, 0.6692, 0.6349], ["Ga", 0.8326, 0.1719, 0.6338], ["N", 0.1606, 0.6691, 0.6199], ["N", 0.3309, 0.0028, 0.6209], ["N", 0.1663, 0.1722, 0.6191], ["N", 0.3305, 0.5048, 0.6196], ["N", 0.4969, 0.8373, 0.6193], ["N", 0.5, 0.3388, 0.6193], ["N", 0.6647, 0.6692, 0.6194], ["N", 0.8311, 0.0052, 0.619], ["N", 0.6661, 0.1719, 0.6194], ["N", 0.8309, 0.5036, 0.6203], ["N", 0.9951, 0.8349, 0.6192], ["N", 0.9971, 0.3396, 0.6199], ["Ga", 0.1654, 0.6666, 0.576], ["Ga", 0.3328, 0.9998, 0.5759], ["Ga", 0.1668, 0.1674, 0.5752], ["Ga", 0.333, 0.501, 0.5756], ["Ga", 0.4991, 0.8337, 0.5754], ["Ga", 0.5006, 0.3343, 0.5754], ["Ga", 0.667, 0.6668, 0.5754], ["Ga", 0.8333, 0.001, 0.5752], ["Ga", 0.6668, 0.1674, 0.5755], ["Ga", 0.8336, 0.5007, 0.576], ["Ga", 0.9993, 0.8329, 0.5755], ["Ga", 0.9995, 0.3347, 0.5757], ["N", 0.0, 0.5, 0.561], ["N", 0.1667, 0.8333, 0.561], ["N", 0.0, 0.0, 0.561], ["N", 0.1667, 0.3333, 0.561], ["N", 0.3333, 0.6667, 0.561], ["N", 0.3333, 0.1667, 0.561], ["N", 0.5, 0.5, 0.561], ["N", 0.6667, 0.8333, 0.561], ["N", 0.5, 0.0, 0.561], ["N", 0.6667, 0.3333, 0.561], ["N", 0.8333, 0.6667, 0.561], ["N", 0.8333, 0.1667, 0.561], ["Ga", 0.0, 0.5, 0.5168], ["Ga", 0.1667, 0.8333, 0.5168], ["Ga", 0.0, 0.0, 0.5168], ["Ga", 0.1667, 0.3333, 0.5168], ["Ga", 0.3333, 0.6667, 0.5168], ["Ga", 0.3333, 0.1667, 0.5168], ["Ga", 0.5, 0.5, 0.5168], ["Ga", 0.6667, 0.8333, 0.5168], ["Ga", 0.5, 0.0, 0.5168], ["Ga", 0.6667, 0.3333, 0.5168], ["Ga", 0.8333, 0.6667, 0.5168], ["Ga", 0.8333, 0.1667, 0.5168], ["N", 0.1667, 0.6667, 0.5023], ["N", 0.3333, 1.0, 0.5023], ["N", 0.1667, 0.1667, 0.5023], ["N", 0.3333, 0.5, 0.5023], ["N", 0.5, 0.8333, 0.5023], ["N", 0.5, 0.3333, 0.5023], ["N", 0.6667, 0.6667, 0.5023], ["N", 0.8333, 1.0, 0.5023], ["N", 0.6667, 0.1667, 0.5023], ["N", 0.8333, 0.5, 0.5023], ["N", 0.0, 0.8333, 0.5023], ["N", 1.0, 0.3333, 0.5023], ["Ga", 0.1667, 0.6667, 0.4581], ["Ga", 0.3333, 1.0, 0.4581], ["Ga", 0.1667, 0.1667, 0.4581], ["Ga", 0.3333, 0.5, 0.4581], ["Ga", 0.5, 0.8333, 0.4581], ["Ga", 0.5, 0.3333, 0.4581], ["Ga", 0.6667, 0.6667, 0.4581], ["Ga", 0.8333, 1.0, 0.4581], ["Ga", 0.6667, 0.1667, 0.4581], ["Ga", 0.8333, 0.5, 0.4581], ["Ga", 0.0, 0.8333, 0.4581], ["Ga", 1.0, 0.3333, 0.4581], ["N", 0.0, 0.5, 0.4436], ["N", 0.1667, 0.8333, 0.4436], ["N", 0.0, 0.0, 0.4436], ["N", 0.1667, 0.3333, 0.4436], ["N", 0.3333, 0.6667, 0.4436], ["N", 0.3333, 0.1667, 0.4436], ["N", 0.5, 0.5, 0.4436], ["N", 0.6667, 0.8333, 0.4436], ["N", 0.5, 0.0, 0.4436], ["N", 0.6667, 0.3333, 0.4436], ["N", 0.8333, 0.6667, 0.4436], ["N", 0.8333, 0.1667, 0.4436], ["Ga", 0.0, 0.5, 0.3994], ["Ga", 0.1667, 0.8333, 0.3994], ["Ga", 0.0, 0.0, 0.3994], ["Ga", 0.1667, 0.3333, 0.3994], ["Ga", 0.3333, 0.6667, 0.3994], ["Ga", 0.3333, 0.1667, 0.3994], ["Ga", 0.5, 0.5, 0.3994], ["Ga", 0.6667, 0.8333, 0.3994], ["Ga", 0.5, 0.0, 0.3994], ["Ga", 0.6667, 0.3333, 0.3994], ["Ga", 0.8333, 0.6667, 0.3994], ["Ga", 0.8333, 0.1667, 0.3994], ["N", 0.1667, 0.6667, 0.3849], ["N", 0.3333, 1.0, 0.3849], ["N", 0.1667, 0.1667, 0.3849], ["N", 0.3333, 0.5, 0.3849], ["N", 0.5, 0.8333, 0.3849], ["N", 0.5, 0.3333, 0.3849], ["N", 0.6667, 0.6667, 0.3849], ["N", 0.8333, 1.0, 0.3849], ["N", 0.6667, 0.1667, 0.3849], ["N", 0.8333, 0.5, 0.3849], ["N", 0.0, 0.8333, 0.3849], ["N", 1.0, 0.3333, 0.3849], ["H", 0.3333, 1.0, 0.3618], ["H", 0.1667, 0.1667, 0.3618], ["H", 0.3333, 0.5, 0.3618], ["H", 0.5, 0.8333, 0.3618], ["H", 0.6667, 0.6667, 0.3618], ["H", 0.6667, 0.1667, 0.3618], ["H", 0.8333, 0.5, 0.3618], ["H", 0.0, 0.8333, 0.3618], ["H", 1.0, 0.3333, 0.3618], ["Ga", 0.0023, 0.4929, 0.9998], ["Ga", 0.1698, 0.8264, 0.0005], ["Ga", 0.0006, 0.991, 0.9977], ["Ga", 0.1693, 0.3295, 0.9989], ["Ga", 0.3364, 0.6625, 0.9986], ["Ga", 0.3351, 0.1645, 0.0011], ["Ga", 0.5006, 0.4957, 0.0004], ["Ga", 0.6682, 0.8323, 0.0008], ["Ga", 0.5024, 0.9966, 0.0024], ["Ga", 0.6708, 0.3312, 0.0008], ["Ga", 0.8394, 0.6618, 0.0012], ["Ga", 0.8383, 0.1653, 0.0002], ["N", 0.1697, 0.6611, 0.0144], ["N", 0.3342, 0.9971, 0.0146], ["N", 0.1657, 0.1606, 0.0136], ["N", 0.3339, 0.4959, 0.0142], ["N", 0.5001, 0.8282, 0.0151], ["N", 0.502, 0.3306, 0.0147], ["N", 0.6699, 0.6644, 0.0136], ["N", 0.837, 0.9968, 0.0139], ["N", 0.671, 0.164, 0.0149], ["N", 0.8384, 0.4954, 0.0156], ["N", 0.0053, 0.8299, 0.0148], ["N", 0.0038, 0.328, 0.0147], ["Ga", 0.1671, 0.6657, 0.0583], ["Ga", 0.3329, 0.9995, 0.0588], ["Ga", 0.1658, 0.1657, 0.058], ["Ga", 0.3328, 0.4995, 0.0583], ["Ga", 0.4994, 0.8319, 0.0589], ["Ga", 0.5004, 0.3332, 0.0587], ["Ga", 0.6672, 0.6664, 0.0583], ["Ga", 0.8344, 0.9999, 0.0582], ["Ga", 0.6679, 0.1669, 0.0588], ["Ga", 0.8346, 0.4995, 0.0589], ["Ga", 0.001, 0.8335, 0.0585], ["Ga", 0.0008, 0.3329, 0.0585], ["N", 0.0, 0.5, 0.0732], ["N", 0.1667, 0.8333, 0.0732], ["N", 0.0, 0.0, 0.0732], ["N", 0.1667, 0.3333, 0.0732], ["N", 0.3333, 0.6667, 0.0732], ["N", 0.3333, 0.1667, 0.0732], ["N", 0.5, 0.5, 0.0732], ["N", 0.6667, 0.8333, 0.0732], ["N", 0.5, 0.0, 0.0732], ["N", 0.6667, 0.3333, 0.0732], ["N", 0.8333, 0.6667, 0.0732], ["N", 0.8333, 0.1667, 0.0732], ["Ga", 0.0, 0.5, 0.1174], ["Ga", 0.1667, 0.8333, 0.1174], ["Ga", 0.0, 0.0, 0.1174], ["Ga", 0.1667, 0.3333, 0.1174], ["Ga", 0.3333, 0.6667, 0.1174], ["Ga", 0.3333, 0.1667, 0.1174], ["Ga", 0.5, 0.5, 0.1174], ["Ga", 0.6667, 0.8333, 0.1174], ["Ga", 0.5, 0.0, 0.1174], ["Ga", 0.6667, 0.3333, 0.1174], ["Ga", 0.8333, 0.6667, 0.1174], ["Ga", 0.8333, 0.1667, 0.1174], ["N", 0.1667, 0.6667, 0.1319], ["N", 0.3333, 1.0, 0.1319], ["N", 0.1667, 0.1667, 0.1319], ["N", 0.3333, 0.5, 0.1319], ["N", 0.5, 0.8333, 0.1319], ["N", 0.5, 0.3333, 0.1319], ["N", 0.6667, 0.6667, 0.1319], ["N", 0.8333, 1.0, 0.1319], ["N", 0.6667, 0.1667, 0.1319], ["N", 0.8333, 0.5, 0.1319], ["N", 0.0, 0.8333, 0.1319], ["N", 1.0, 0.3333, 0.1319], ["Ga", 0.1667, 0.6667, 0.1761], ["Ga", 0.3333, 1.0, 0.1761], ["Ga", 0.1667, 0.1667, 0.1761], ["Ga", 0.3333, 0.5, 0.1761], ["Ga", 0.5, 0.8333, 0.1761], ["Ga", 0.5, 0.3333, 0.1761], ["Ga", 0.6667, 0.6667, 0.1761], ["Ga", 0.8333, 1.0, 0.1761], ["Ga", 0.6667, 0.1667, 0.1761], ["Ga", 0.8333, 0.5, 0.1761], ["Ga", 0.0, 0.8333, 0.1761], ["Ga", 1.0, 0.3333, 0.1761], ["N", 0.0, 0.5, 0.1906], ["N", 0.1667, 0.8333, 0.1906], ["N", 0.0, 0.0, 0.1906], ["N", 0.1667, 0.3333, 0.1906], ["N", 0.3333, 0.6667, 0.1906], ["N", 0.3333, 0.1667, 0.1906], ["N", 0.5, 0.5, 0.1906], ["N", 0.6667, 0.8333, 0.1906], ["N", 0.5, 0.0, 0.1906], ["N", 0.6667, 0.3333, 0.1906], ["N", 0.8333, 0.6667, 0.1906], ["N", 0.8333, 0.1667, 0.1906], ["Ga", 0.0, 0.5, 0.2348], ["Ga", 0.1667, 0.8333, 0.2348], ["Ga", 0.0, 0.0, 0.2348], ["Ga", 0.1667, 0.3333, 0.2348], ["Ga", 0.3333, 0.6667, 0.2348], ["Ga", 0.3333, 0.1667, 0.2348], ["Ga", 0.5, 0.5, 0.2348], ["Ga", 0.6667, 0.8333, 0.2348], ["Ga", 0.5, 0.0, 0.2348], ["Ga", 0.6667, 0.3333, 0.2348], ["Ga", 0.8333, 0.6667, 0.2348], ["Ga", 0.8333, 0.1667, 0.2348], ["N", 0.1667, 0.6667, 0.2493], ["N", 0.3333, 1.0, 0.2493], ["N", 0.1667, 0.1667, 0.2493], ["N", 0.3333, 0.5, 0.2493], ["N", 0.5, 0.8333, 0.2493], ["N", 0.5, 0.3333, 0.2493], ["N", 0.6667, 0.6667, 0.2493], ["N", 0.8333, 1.0, 0.2493], ["N", 0.6667, 0.1667, 0.2493], ["N", 0.8333, 0.5, 0.2493], ["N", 0.0, 0.8333, 0.2493], ["N", 1.0, 0.3333, 0.2493], ["H", 0.3333, 1.0, 0.2723], ["H", 0.1667, 0.1667, 0.2723], ["H", 0.3333, 0.5, 0.2723], ["H", 0.5, 0.8333, 0.2723], ["H", 0.6667, 0.6667, 0.2723], ["H", 0.6667, 0.1667, 0.2723], ["H", 0.8333, 0.5, 0.2723], ["H", 0.0, 0.8333, 0.2723], ["H", 1.0, 0.3333, 0.2723], ["O", 0.756, 0.768, 0.833], ["O", 0.8557, 0.5703, 0.8456], ["O", 0.5304, 0.0376, 0.6757], ["O", 0.3795, 0.7342, 0.8392], ["O", 0.5387, 0.0736, 0.7866], ["Hf", 0.4666, 0.8916, 0.7616], ["O", 0.3517, 0.1503, 0.8994], ["O", 0.5543, 0.3588, 0.846], ["O", 0.5238, 0.0443, 0.9065], ["O", 0.2061, 0.3762, 0.8425], ["O", 0.8984, 0.7997, 0.7785], ["O", 0.1897, 0.005, 0.7879], ["O", 0.5997, 0.8474, 0.9015], ["O", 0.1245, 0.4692, 0.7933], ["O", 0.3564, 0.2043, 0.6749], ["O", 0.0211, 0.1225, 0.7825], ["Zr", 0.1584, 0.0291, 0.873], ["Zr", 0.5379, 0.4201, 0.7607], ["Zr", 0.671, 0.0119, 0.9339], ["O", 0.1431, 0.5121, 0.7253], ["O", 0.5868, 0.5642, 0.7956], ["O", 0.8533, 0.1023, 0.7302], ["O", 0.5058, 0.0027, 0.9608], ["Zr", 0.8533, 0.9518, 0.7637], ["O", 0.9468, 0.8942, 0.8874], ["Zr", 0.1026, 0.8231, 0.765], ["O", 0.3147, 0.73, 0.8972], ["O", 0.1511, 0.2097, 0.9043], ["Hf", 0.4739, 0.8926, 0.8716], ["O", 0.127, 0.5853, 0.8518], ["Hf", 0.0206, 0.26, 0.9254], ["O", 0.4275, 0.5133, 0.7315], ["O", 0.9813, 0.5065, 0.6789], ["O", 0.2135, 0.9197, 0.8474], ["O", 0.9638, 0.6151, 0.9114], ["O", 0.9712, 0.0852, 0.8444], ["O", 0.3817, 0.6841, 0.7807], ["Hf", 0.9738, 0.8527, 0.6999], ["O", 0.8661, 0.649, 0.961], ["O", 0.3087, 0.6869, 0.6747], ["O", 0.0836, 0.975, 0.7358], ["Zr", 0.6045, 0.6792, 0.7074], ["O", 0.6243, 0.3231, 0.7331], ["Hf", 0.7418, 0.4869, 0.9296], ["Zr", 0.2072, 0.1645, 0.764], ["O", 0.7256, 0.6741, 0.9192], ["O", 0.8605, 0.3582, 0.7303], ["O", 0.4615, 0.566, 0.8474], ["O", 0.376, 0.5041, 0.9063], ["Zr", 0.0036, 0.2633, 0.8204], ["O", 0.3719, 0.2433, 0.7305], ["O", 0.1571, 0.2902, 0.7318], ["Zr", 0.3469, 0.0096, 0.9344], ["Zr", 0.5696, 0.7365, 0.8182], ["Zr", 0.2575, 0.4983, 0.7591], ["O", 0.1312, 0.824, 0.6763], ["O", 0.6485, 0.8419, 0.9588], ["Zr", 0.5548, 0.2482, 0.8797], ["O", 0.3417, 0.6594, 0.9565], ["O", 0.9867, 0.9502, 0.9571], ["O", 0.2982, 0.858, 0.7922], ["Hf", 0.341, 0.3149, 0.9273], ["O", 0.7535, 0.3556, 0.8967], ["O", 0.1961, 0.8176, 0.9583], ["O", 0.1548, 0.3348, 0.6751], ["O", 0.7238, 0.4346, 0.7833], ["O", 0.483, 0.5114, 0.6755], ["O", 0.6837, 0.5668, 0.7288], ["O", 0.3405, 0.163, 0.9584], ["O", 0.9064, 0.3117, 0.85], ["Zr", 0.506, 0.1825, 0.7015], ["O", 0.4294, 0.2457, 0.7896], ["Hf", 0.2819, 0.5451, 0.8702], ["O", 0.5427, 0.8157, 0.7258], ["O", 0.2828, 0.1743, 0.8402], ["Hf", 0.9597, 0.806, 0.9278], ["Hf", 0.1968, 0.6618, 0.8115], ["O", 0.8187, 0.6646, 0.6774], ["Zr", 0.3653, 0.0563, 0.8155], ["O", 0.0349, 0.4778, 0.9593], ["Hf", 0.8077, 0.4948, 0.7089], ["Zr", 0.8162, 0.9474, 0.8675], ["Zr", 0.682, 0.9998, 0.7015], ["Hf", 0.7129, 0.2497, 0.7683], ["O", 0.9994, 0.0001, 0.6733], ["O", 0.844, 0.0934, 0.9029], ["O", 0.0965, 0.447, 0.9027], ["Zr", 0.1688, 0.6353, 0.9337], ["O", 0.6554, 0.8354, 0.6734], ["O", 0.2745, 0.8231, 0.7359], ["O", 0.5842, 0.0742, 0.7315], ["O", 0.5436, 0.3847, 0.9116], ["O", 0.8461, 0.1607, 0.9577], ["O", 0.636, 0.9148, 0.8454], ["Hf", 0.1688, 0.6841, 0.7015], ["Zr", 0.9341, 0.4844, 0.8716], ["O", 0.1764, 0.3111, 0.9569], ["O", 0.6632, 0.3431, 0.6768], ["Zr", 0.5442, 0.6629, 0.9301], ["O", 0.4938, 0.0694, 0.8508], ["O", 0.8504, 0.2303, 0.7899], ["Zr", 0.9872, 0.2986, 0.7094], ["O", 0.6868, 0.3473, 0.9604], ["O", 0.024, 0.6678, 0.7957], ["O", 0.8002, 0.8429, 0.7222], ["O", 0.1628, 0.911, 0.9104], ["O", 0.3085, 0.3709, 0.7826], ["Hf", 0.3181, 0.3486, 0.6987], ["O", 0.4891, 0.4937, 0.9585], ["Zr", 0.3961, 0.375, 0.827], ["O", 0.8367, 0.1745, 0.6759], ["O", 0.9869, 0.6823, 0.7257], ["O", 0.6597, 0.8841, 0.7809], ["Hf", 0.8064, 0.6268, 0.8081]]}, "definitions": "The barrier for holes is the channel's valence edge less the insulator's, and that for electrons is the insulator's conduction edge less the channel's. By our own rule, the glass's valence edge passes over one filled level for every 20 anions, which in oxides usually puts it 0.2 to 0.7 eV under the highest, and with nitrogen can put it further. Its conduction edge passes over up to as many empty levels that are spread over fewer than ten atoms.", "run_times": ["r²SCAN and HSE06 on the channel's crystal (4 atoms): 11 s on 16 vCPUs (Intel Xeon).", "melt, quench and vibrations of the glass with PET-MAD, 6 runs (99 atoms): 1,718 to 1,877 s each on 4 vCPUs (AMD EPYC).", "r²SCAN relaxation of the glass in the DFT code, 6 runs (99 atoms): 141 to 843 s each on 16 vCPUs (AMD EPYC, Intel Xeon).", "levels of the glass in the DFT code, once with HSE06 and twice with dielectric-dependent PBE0, 6 runs (99 atoms): 269 to 452 s each on 16 vCPUs (AMD EPYC).", "melt and quench of the insulator on the channel with PET-MAD, 10 runs (282 atoms): 961 to 1,487 s each on 16 vCPUs (AMD EPYC).", "r²SCAN relaxation of the stack in the DFT code, 10 runs (372 atoms): 324 to 933 s each on 16 vCPUs (Intel Xeon)."]}